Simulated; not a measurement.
{"material": "amorphous CaHfO₃ on Si", "family": "amorphous insulators on silicon, germanium and other cubic channels", "design": {"channel": "Si", "host": "Hf", "guest": "Ca", "share": 0.5, "nitrogen": 0}, "what": "one periodic stack of amorphous CaHfO₃ and Si(001), with two interfaces", "formula": "Ca23Hf23O85Si88", "method": "A stack is periodic, with two abrupt interfaces on Si(001), and has no native oxide, interlayer, hydrogen or fixed charge. The insulator has just enough extra anions to take the electrons of the faces' cut bonds. The insulator was melted and quenched between the faces by the learned potential PET-MAD, with every mass set to 25 u, under restraints that keep the channel whole, its back bonds free of anions, the anions apart and the film unpolarised. Then r²SCAN relaxed it for up to about eight steps at one k-point, with the channel's inner planes held, and lined up the two sides by the potentials at their atoms. The insulator's edges are medians over 6 cells of the glass alone, which PET-MAD quenched and r²SCAN relaxed. They are from PBE0 with 1/ε∞ of exact exchange, in one snapshot of PET-MAD's zero-point and 300 K vibrations. The channel's edges are HSE06's at r²SCAN's lattice, with the valence edge raised as spin–orbit coupling raises r²SCAN's. The code is our DFT code, but for the channel's lattice and spin–orbit shift and the glass's ε∞, which are VASP's.", "check_against_measurements": {"summary": "This method failed its check, against internal photoemission from one group on 12 channels and photoemission from seven groups on silicon. Between channels, a change in the insulator's conduction edge over the channel's valence edge was 0.68 eV off (root mean square), where 0.5 was allowed and predicting no change gives 0.70. A change of insulator was 0.69 eV off for electrons, against 0.64, and 0.87 for holes, against 0.92. Without silica, both were about twice as far off as predicting no change. Against internal photoemission, the conduction edges of insulators other than silica lay 0.5 eV too low on silicon, on average, and 0.5 eV too high on germanium. Barriers for holes were 0.7 eV too high on average, and Al₂O₃'s and HfO₂'s on silicon 0.9 to 2.3 eV too high. Nine of the alloy channels weren't compared, SiGe among them. The channel's gap, which the barrier for electrons subtracts, is unchecked, as are the density, the permittivity and the bonds.", "properties": {}}, "caveats": ["The potential feels no long-range field, and it sets where the ions near the interface end up, and so the interface's dipole. Melting eight pairs again in r²SCAN moved their mean barriers by up to 0.7 eV, and the standard errors leave that out.", "A stack has a gap if r²SCAN gives it over 0.3 eV at its one k-point. The others are averaged in, and the mean is unsound if they are the majority.", "By our own rule, a cell is partly crystallised if its cations' strongest Bragg peak is over half a perfect crystal's. Glassy ones have 0.15 to 0.4 of it, and some lie between.", "The hybrid's gaps of these glasses can miss those of real films by about 2 eV either way. Silica's is 9.9 eV against a measured 8.9 (Afanas'ev and Stesmans, 2000)."], "against_photoemission": "This very pair wasn't compared. In the check's Al₂Hf₂O₇ on Si, the insulator's conduction edge over the channel's valence edge is 0.76 eV below one group's measured value, and the barrier for holes is 1.77 eV above one group's measured value. In the check's HfO₂ on Si, the insulator's conduction edge over the channel's valence edge is 0.65 eV below the median of 3 series of measurements (whose values span 0.1 eV), and the barrier for holes is 1.12 eV above the median of 6 series of measurements (whose values span 0.6 eV). In the check's Hf₀.₇Si₀.₃O₂ on Si, the insulator's conduction edge over the channel's valence edge is 0.37 eV below the median of 2 series of measurements (whose values span 0.5 eV), and the barrier for holes is 1.20 eV above the median of 2 series of measurements (whose values span 0.6 eV). In the check's Hf₀.₉Si₀.₁O₂ on Si, the insulator's conduction edge over the channel's valence edge is 0.25 eV below one group's measured value, and the barrier for holes is 0.63 eV above one group's measured value. This design may miss by another amount.", "this_stack": {"electron_barrier_ev": 1.57, "hole_barrier_ev": 3.257, "r2scan_gap_at_one_k_point_ev": 1.14}, "mean_of_all_stacks": {"electron_barrier_ev": 1.688, "hole_barrier_ev": 3.138, "percent_with_a_gap": 100.0}, "partly_crystallised": false, "strongest_bragg_peak_of_the_cations": 0.451, "mean_atom_of_the_channel_faces": {"bonds_to_insulator_anions": 2.0, "bonds_to_insulator_cations": 0.0, "bonds_along_the_face": 0.0, "share_with_under_four_bonds": 0.0}, "largest_force_left_ev_angstrom": 0.049, "quench_ps": 13.8, "structure_from_learned_potential": {"lattice_angstrom": [[10.88, 0.0, 0.0], [0.0, 10.88, 0.0], [0.0, 0.0, 31.814]], "sites_fractional": [["Si", 0.02, 0.0106, 0.4312], ["Si", 0.2175, 0.2307, 0.4352], ["Si", 0.985, 0.4771, 0.4269], ["Si", 0.2787, 0.7673, 0.4271], ["Si", 0.4783, 0.9836, 0.4297], ["Si", 0.7731, 0.2634, 0.4285], ["Si", 0.5207, 0.5087, 0.4305], ["Si", 0.7182, 0.7269, 0.438], ["Si", 0.1271, 0.3709, 0.3852], ["Si", 0.368, 0.1282, 0.3895], ["Si", 0.1311, 0.8756, 0.3865], ["Si", 0.3841, 0.6224, 0.3856], ["Si", 0.6281, 0.3719, 0.3866], ["Si", 0.8777, 0.1175, 0.3861], ["Si", 0.6236, 0.872, 0.3887], ["Si", 0.872, 0.6301, 0.3906], ["Si", 0.9996, 0.2475, 0.3423], ["Si", 0.2508, 0.0029, 0.3428], ["Si", 0.9994, 0.7507, 0.3448], ["Si", 0.252, 0.5004, 0.3433], ["Si", 0.4979, 0.2487, 0.3444], ["Si", 0.7483, 0.9967, 0.3438], ["Si", 0.5028, 0.7502, 0.3424], ["Si", 0.7515, 0.5023, 0.3439], ["Si", 0.125, 0.125, 0.2992], ["Si", 0.375, 0.375, 0.2992], ["Si", 0.125, 0.625, 0.2992], ["Si", 0.375, 0.875, 0.2992], ["Si", 0.625, 0.125, 0.2992], ["Si", 0.875, 0.375, 0.2992], ["Si", 0.625, 0.625, 0.2992], ["Si", 0.875, 0.875, 0.2992], ["Si", 0.0, 0.0, 0.2565], ["Si", 0.25, 0.25, 0.2565], ["Si", 0.0, 0.5, 0.2565], ["Si", 0.25, 0.75, 0.2565], ["Si", 0.5, 0.0, 0.2565], ["Si", 0.75, 0.25, 0.2565], ["Si", 0.5, 0.5, 0.2565], ["Si", 0.75, 0.75, 0.2565], ["Si", 0.125, 0.375, 0.2137], ["Si", 0.375, 0.125, 0.2137], ["Si", 0.125, 0.875, 0.2137], ["Si", 0.375, 0.625, 0.2137], ["Si", 0.625, 0.375, 0.2137], ["Si", 0.875, 0.125, 0.2137], ["Si", 0.625, 0.875, 0.2137], ["Si", 0.875, 0.625, 0.2137], ["Si", 0.0, 0.25, 0.171], ["Si", 0.25, 0.0, 0.171], ["Si", 0.0, 0.75, 0.171], ["Si", 0.25, 0.5, 0.171], ["Si", 0.5, 0.25, 0.171], ["Si", 0.75, 0.0, 0.171], ["Si", 0.5, 0.75, 0.171], ["Si", 0.75, 0.5, 0.171], ["Si", 0.125, 0.125, 0.1282], ["Si", 0.375, 0.375, 0.1282], ["Si", 0.125, 0.625, 0.1282], ["Si", 0.375, 0.875, 0.1282], ["Si", 0.625, 0.125, 0.1282], ["Si", 0.875, 0.375, 0.1282], ["Si", 0.625, 0.625, 0.1282], ["Si", 0.875, 0.875, 0.1282], ["Si", 0.0048, 0.9967, 0.0842], ["Si", 0.2529, 0.2481, 0.0842], ["Si", 0.9955, 0.5043, 0.0846], ["Si", 0.2513, 0.7508, 0.0856], ["Si", 0.5002, 0.9996, 0.0858], ["Si", 0.7527, 0.2487, 0.0865], ["Si", 0.5025, 0.4984, 0.084], ["Si", 0.7531, 0.7461, 0.0833], ["Si", 0.1285, 0.3828, 0.0449], ["Si", 0.3803, 0.121, 0.0402], ["Si", 0.1353, 0.8763, 0.0396], ["Si", 0.3752, 0.6261, 0.043], ["Si", 0.634, 0.3725, 0.042], ["Si", 0.8775, 0.1244, 0.0439], ["Si", 0.6267, 0.8763, 0.0435], ["Si", 0.8745, 0.6234, 0.0354], ["Si", 0.9946, 0.2656, 0.0049], ["Si", 0.2898, 0.9698, 0.9934], ["Si", 0.0286, 0.737, 0.9963], ["Si", 0.2298, 0.5246, 0.9996], ["Si", 0.5306, 0.229, 0.0007], ["Si", 0.7322, 0.0205, 0.0012], ["Si", 0.4927, 0.76, 0.0013], ["Si", 0.7756, 0.4552, 0.9913], ["O", 0.0094, 0.1994, 0.6922], ["O", 0.5731, 0.4854, 0.7542], ["O", 0.6806, 0.4983, 0.848], ["Hf", 0.9934, 0.551, 0.5851], ["Hf", 0.5212, 0.8548, 0.6253], ["Ca", 0.304, 0.0353, 0.6562], ["Ca", 0.2707, 0.2541, 0.9523], ["O", 0.3383, 0.8484, 0.6179], ["O", 0.1609, 0.3318, 0.8057], ["O", 0.4424, 0.2451, 0.7181], ["Hf", 0.2786, 0.0258, 0.8804], ["Ca", 0.0326, 0.8472, 0.8417], ["O", 0.9165, 0.507, 0.7692], ["Ca", 0.7786, 0.0369, 0.6413], ["O", 0.1757, 0.8546, 0.5432], ["O", 0.432, 0.9505, 0.7309], ["O", 0.2088, 0.4217, 0.7277], ["Hf", 0.7405, 0.7903, 0.5564], ["Ca", 0.054, 0.8295, 0.6633], ["O", 0.8606, 0.5497, 0.6302], ["O", 0.349, 0.3807, 0.5509], ["O", 0.5853, 0.0896, 0.7853], ["O", 0.4723, 0.0331, 0.8811], ["O", 0.8126, 0.7786, 0.794], ["O", 0.5468, 0.68, 0.8135], ["Hf", 0.2971, 0.2914, 0.7591], ["O", 0.3244, 0.5303, 0.801], ["O", 0.3047, 0.7768, 0.7784], ["O", 0.0885, 0.0697, 0.8754], ["O", 0.477, 0.294, 0.9598], ["O", 0.1134, 0.6724, 0.6221], ["O", 0.3029, 0.2341, 0.8819], ["Ca", 0.0352, 0.7188, 0.4969], ["O", 0.8821, 0.3671, 0.4376], ["Ca", 0.753, 0.4552, 0.727], ["Ca", 0.4961, 0.2586, 0.5084], ["O", 0.0704, 0.1979, 0.9686], ["O", 0.7323, 0.8214, 0.6228], ["Hf", 0.7132, 0.6476, 0.6504], ["Hf", 0.2239, 0.6187, 0.7547], ["O", 0.0667, 0.6706, 0.7986], ["O", 0.964, 0.9521, 0.474], ["Ca", 0.3958, 0.9238, 0.5221], ["Hf", 0.27, 0.9557, 0.7661], ["O", 0.9777, 0.8048, 0.9549], ["Ca", 0.75, 0.003, 0.4835], ["O", 0.1377, 0.5052, 0.8698], ["O", 0.5981, 0.3589, 0.5707], ["O", 0.6261, 0.2472, 0.8657], ["Ca", 0.7691, 0.7503, 0.9457], ["Hf", 0.2419, 0.2337, 0.5602], ["Ca", 0.0217, 0.3292, 0.7507], ["O", 0.7906, 0.6536, 0.7097], ["O", 0.248, 0.2872, 0.4809], ["O", 0.2158, 0.1869, 0.6206], ["O", 0.3925, 0.8629, 0.9835], ["Hf", 0.9935, 0.5234, 0.8325], ["O", 0.9309, 0.8896, 0.7225], ["O", 0.3762, 0.876, 0.446], ["O", 0.1112, 0.1253, 0.445], ["Hf", 0.9287, 0.7041, 0.7481], ["Hf", 0.0226, 0.2135, 0.6283], ["O", 0.0574, 0.1955, 0.5543], ["O", 0.6619, 0.4592, 0.6615], ["Ca", 0.3499, 0.7054, 0.847], ["O", 0.6309, 0.1236, 0.9855], ["O", 0.0941, 0.9523, 0.7851], ["O", 0.7234, 0.459, 0.9418], ["Hf", 0.4715, 0.5036, 0.5786], ["O", 0.3853, 0.6441, 0.5503], ["Ca", 0.1935, 0.516, 0.6612], ["O", 0.3594, 0.1143, 0.5428], ["Hf", 0.7487, 0.3989, 0.6036], ["Hf", 0.5208, 0.493, 0.8133], ["Ca", 0.4709, 0.4575, 0.6907], ["O", 0.7847, 0.964, 0.9574], ["O", 0.8309, 0.2434, 0.6223], ["O", 0.036, 0.5063, 0.4734], ["O", 0.7439, 0.7824, 0.485], ["O", 0.5512, 0.7258, 0.6695], ["O", 0.6391, 0.6049, 0.59], ["Hf", 0.7227, 0.6931, 0.8403], ["Hf", 0.9533, 0.1553, 0.8452], ["O", 0.5286, 0.0174, 0.655], ["Hf", 0.7604, 0.3516, 0.8858], ["O", 0.2503, 0.0261, 0.9473], ["O", 0.3483, 0.6192, 0.7118], ["O", 0.8525, 0.0073, 0.8445], ["O", 0.2039, 0.1451, 0.7457], ["Ca", 0.6942, 0.0251, 0.8953], ["O", 0.4651, 0.4436, 0.4714], ["O", 0.9053, 0.7047, 0.557], ["O", 0.4214, 0.5037, 0.8727], ["O", 0.4224, 0.3166, 0.8092], ["O", 0.3807, 0.5006, 0.63], ["O", 0.1273, 0.6276, 0.9856], ["O", 0.0682, 0.3995, 0.6177], ["O", 0.2317, 0.8572, 0.8691], ["O", 0.8028, 0.9562, 0.5498], ["Ca", 0.7809, 0.9925, 0.7766], ["O", 0.533, 0.0362, 0.4738], ["O", 0.136, 0.5899, 0.5458], ["O", 0.7474, 0.2147, 0.4762], ["O", 0.1774, 0.949, 0.7043], ["O", 0.2897, 0.4628, 0.9589], ["O", 0.0814, 0.6648, 0.7137], ["O", 0.8887, 0.6337, 0.8646], ["Ca", 0.997, 0.0234, 0.9415], ["O", 0.3295, 0.0606, 0.8156], ["Hf", 0.2386, 0.7223, 0.5775], ["Ca", 0.2655, 0.5046, 0.4951], ["Ca", 0.0103, 0.9859, 0.5529], ["Hf", 0.0331, 0.0465, 0.7315], ["O", 0.94, 0.1507, 0.7787], ["Ca", 0.4919, 0.4945, 0.9396], ["Hf", 0.2732, 0.3969, 0.8528], ["O", 0.9895, 0.0225, 0.6262], ["O", 0.8721, 0.4315, 0.5573], ["O", 0.8919, 0.3622, 0.986], ["O", 0.9051, 0.3544, 0.8448], ["O", 0.8494, 0.1927, 0.8997], ["O", 0.6933, 0.8077, 0.8846], ["O", 0.5663, 0.6852, 0.9654], ["Ca", 0.4921, 0.7409, 0.7388], ["Ca", 0.942, 0.3137, 0.5074], ["O", 0.6205, 0.6152, 0.4445], ["Hf", 0.5467, 0.0889, 0.7192], ["Hf", 0.4911, 0.1541, 0.8341], ["O", 0.2223, 0.6978, 0.4666], ["O", 0.5586, 0.8585, 0.5635], ["O", 0.7225, 0.0707, 0.7111]]}, "structure_after_r2scan": {"lattice_angstrom": [[10.88, 0.0, 0.0], [0.0, 10.88, 0.0], [0.0, 0.0, 31.814]], "sites_fractional": [["Si", 0.0164, 0.0087, 0.4292], ["Si", 0.2069, 0.2346, 0.4352], ["Si", 0.9785, 0.4814, 0.425], ["Si", 0.2762, 0.7694, 0.4253], ["Si", 0.4767, 0.9837, 0.428], ["Si", 0.7684, 0.2665, 0.4275], ["Si", 0.5177, 0.5083, 0.4285], ["Si", 0.7113, 0.7279, 0.4368], ["Si", 0.1222, 0.3739, 0.3848], ["Si", 0.3651, 0.1327, 0.3906], ["Si", 0.1291, 0.8762, 0.385], ["Si", 0.3809, 0.6229, 0.3849], ["Si", 0.6263, 0.3734, 0.3851], ["Si", 0.8734, 0.1179, 0.386], ["Si", 0.6203, 0.8717, 0.3875], ["Si", 0.8662, 0.6336, 0.3899], ["Si", 0.998, 0.2465, 0.3422], ["Si", 0.2512, 0.0048, 0.3428], ["Si", 0.9979, 0.7503, 0.344], ["Si", 0.2507, 0.4996, 0.3428], ["Si", 0.4963, 0.2484, 0.344], ["Si", 0.747, 0.9959, 0.3432], ["Si", 0.501, 0.7486, 0.3416], ["Si", 0.7508, 0.5026, 0.3431], ["Si", 0.125, 0.125, 0.2992], ["Si", 0.375, 0.375, 0.2992], ["Si", 0.125, 0.625, 0.2992], ["Si", 0.375, 0.875, 0.2992], ["Si", 0.625, 0.125, 0.2992], ["Si", 0.875, 0.375, 0.2992], ["Si", 0.625, 0.625, 0.2992], ["Si", 0.875, 0.875, 0.2992], ["Si", 0.0, 0.0, 0.2565], ["Si", 0.25, 0.25, 0.2565], ["Si", 0.0, 0.5, 0.2565], ["Si", 0.25, 0.75, 0.2565], ["Si", 0.5, 0.0, 0.2565], ["Si", 0.75, 0.25, 0.2565], ["Si", 0.5, 0.5, 0.2565], ["Si", 0.75, 0.75, 0.2565], ["Si", 0.125, 0.375, 0.2137], ["Si", 0.375, 0.125, 0.2137], ["Si", 0.125, 0.875, 0.2137], ["Si", 0.375, 0.625, 0.2137], ["Si", 0.625, 0.375, 0.2137], ["Si", 0.875, 0.125, 0.2137], ["Si", 0.625, 0.875, 0.2137], ["Si", 0.875, 0.625, 0.2137], ["Si", 0.0, 0.25, 0.171], ["Si", 0.25, 0.0, 0.171], ["Si", 0.0, 0.75, 0.171], ["Si", 0.25, 0.5, 0.171], ["Si", 0.5, 0.25, 0.171], ["Si", 0.75, 0.0, 0.171], ["Si", 0.5, 0.75, 0.171], ["Si", 0.75, 0.5, 0.171], ["Si", 0.125, 0.125, 0.1282], ["Si", 0.375, 0.375, 0.1282], ["Si", 0.125, 0.625, 0.1282], ["Si", 0.375, 0.875, 0.1282], ["Si", 0.625, 0.125, 0.1282], ["Si", 0.875, 0.375, 0.1282], ["Si", 0.625, 0.625, 0.1282], ["Si", 0.875, 0.875, 0.1282], ["Si", 0.004, 0.9974, 0.0839], ["Si", 0.2522, 0.2482, 0.084], ["Si", 0.995, 0.5041, 0.0844], ["Si", 0.2502, 0.752, 0.0852], ["Si", 0.4998, 0.9996, 0.0853], ["Si", 0.7513, 0.2496, 0.0862], ["Si", 0.5016, 0.4991, 0.0839], ["Si", 0.7522, 0.7465, 0.0829], ["Si", 0.127, 0.3821, 0.0444], ["Si", 0.3779, 0.1202, 0.0393], ["Si", 0.1331, 0.8771, 0.0386], ["Si", 0.3737, 0.6266, 0.0427], ["Si", 0.6308, 0.3722, 0.0411], ["Si", 0.8751, 0.1244, 0.0436], ["Si", 0.6255, 0.8761, 0.0426], ["Si", 0.8722, 0.6221, 0.0349], ["Si", 0.9908, 0.2657, 0.0044], ["Si", 0.2872, 0.9701, 0.9921], ["Si", 0.0253, 0.7364, 0.996], ["Si", 0.2269, 0.5266, 0.9995], ["Si", 0.5277, 0.2287, 0.9995], ["Si", 0.7301, 0.0221, 0.0003], ["Si", 0.4893, 0.761, 0.0004], ["Si", 0.7732, 0.4547, 0.9909], ["O", 0.0075, 0.2022, 0.688], ["O", 0.5621, 0.492, 0.7534], ["O", 0.6717, 0.5038, 0.8474], ["Hf", 0.9886, 0.5621, 0.5834], ["Hf", 0.5151, 0.8607, 0.6236], ["Ca", 0.2916, 0.0401, 0.651], ["Ca", 0.264, 0.2566, 0.9539], ["O", 0.3334, 0.8526, 0.6146], ["O", 0.1539, 0.3354, 0.8032], ["O", 0.4377, 0.2491, 0.7167], ["Hf", 0.2718, 0.0371, 0.878], ["Ca", 0.0276, 0.8575, 0.8396], ["O", 0.9106, 0.509, 0.7669], ["Ca", 0.7821, 0.0425, 0.6364], ["O", 0.174, 0.8602, 0.5403], ["O", 0.4281, 0.9533, 0.7296], ["O", 0.2061, 0.4229, 0.7253], ["Hf", 0.7353, 0.7973, 0.5547], ["Ca", 0.0475, 0.833, 0.6613], ["O", 0.855, 0.5605, 0.6282], ["O", 0.3508, 0.3863, 0.5482], ["O", 0.5845, 0.0907, 0.7806], ["O", 0.4657, 0.0424, 0.8773], ["O", 0.8024, 0.781, 0.7916], ["O", 0.5357, 0.6845, 0.8137], ["Hf", 0.2912, 0.2926, 0.7576], ["O", 0.3164, 0.5342, 0.7992], ["O", 0.2963, 0.7802, 0.7761], ["O", 0.0752, 0.0668, 0.8726], ["O", 0.473, 0.2925, 0.9582], ["O", 0.111, 0.68, 0.6197], ["O", 0.2753, 0.2391, 0.8832], ["Ca", 0.0306, 0.7257, 0.4941], ["O", 0.8785, 0.3688, 0.4369], ["Ca", 0.7427, 0.4616, 0.7266], ["Ca", 0.5171, 0.2634, 0.5081], ["O", 0.0648, 0.197, 0.9676], ["O", 0.7283, 0.8287, 0.6215], ["Hf", 0.7063, 0.6555, 0.6493], ["Hf", 0.2169, 0.622, 0.7528], ["O", 0.058, 0.6758, 0.7962], ["O", 0.9615, 0.9477, 0.4719], ["Ca", 0.3954, 0.9274, 0.5198], ["Hf", 0.2638, 0.9598, 0.7635], ["O", 0.973, 0.8032, 0.9543], ["Ca", 0.7484, 0.0065, 0.481], ["O", 0.1302, 0.5133, 0.8666], ["O", 0.5991, 0.369, 0.5681], ["O", 0.623, 0.2512, 0.8607], ["Ca", 0.7638, 0.7535, 0.9454], ["Hf", 0.2426, 0.2395, 0.5527], ["Ca", 0.0173, 0.3327, 0.7466], ["O", 0.7836, 0.6573, 0.7083], ["O", 0.2181, 0.2935, 0.4825], ["O", 0.2154, 0.1963, 0.6146], ["O", 0.3893, 0.8629, 0.9815], ["Hf", 0.9844, 0.5274, 0.8299], ["O", 0.9248, 0.8923, 0.72], ["O", 0.3736, 0.8775, 0.4442], ["O", 0.107, 0.123, 0.4435], ["Hf", 0.9224, 0.7087, 0.7461], ["Hf", 0.025, 0.222, 0.6233], ["O", 0.0522, 0.2012, 0.5525], ["O", 0.6567, 0.4652, 0.6596], ["Ca", 0.3342, 0.7064, 0.8461], ["O", 0.6281, 0.1237, 0.9836], ["O", 0.0879, 0.9562, 0.7821], ["O", 0.7201, 0.4599, 0.9412], ["Hf", 0.4691, 0.5121, 0.5762], ["O", 0.3821, 0.6501, 0.5465], ["Ca", 0.1892, 0.5244, 0.6595], ["O", 0.3636, 0.1221, 0.5373], ["Hf", 0.7487, 0.4062, 0.6019], ["Hf", 0.5113, 0.498, 0.8132], ["Ca", 0.4632, 0.4599, 0.6889], ["O", 0.7831, 0.9664, 0.9562], ["O", 0.8307, 0.2489, 0.6175], ["O", 0.0294, 0.5142, 0.4714], ["O", 0.7372, 0.7856, 0.4838], ["O", 0.5458, 0.7345, 0.6689], ["O", 0.6331, 0.6172, 0.5881], ["Hf", 0.714, 0.6993, 0.8393], ["Hf", 0.9423, 0.1586, 0.8431], ["O", 0.5121, 0.0251, 0.6511], ["Hf", 0.7533, 0.3558, 0.8841], ["O", 0.2471, 0.0266, 0.9456], ["O", 0.3404, 0.6232, 0.7097], ["O", 0.8382, 0.0147, 0.8404], ["O", 0.1962, 0.1494, 0.7424], ["Ca", 0.6862, 0.0309, 0.8949], ["O", 0.4589, 0.4379, 0.4682], ["O", 0.9033, 0.7165, 0.5553], ["O", 0.4113, 0.5028, 0.8718], ["O", 0.414, 0.3186, 0.8087], ["O", 0.3774, 0.5114, 0.6273], ["O", 0.1256, 0.6289, 0.9842], ["O", 0.0616, 0.4091, 0.6168], ["O", 0.2274, 0.868, 0.8648], ["O", 0.7977, 0.9639, 0.5483], ["Ca", 0.775, 0.9944, 0.7721], ["O", 0.5352, 0.0322, 0.4721], ["O", 0.1319, 0.5949, 0.5435], ["O", 0.7338, 0.221, 0.475], ["O", 0.1731, 0.9516, 0.7022], ["O", 0.2865, 0.4643, 0.9586], ["O", 0.0743, 0.6664, 0.7112], ["O", 0.8796, 0.6362, 0.8621], ["Ca", 0.9949, 0.0211, 0.9414], ["O", 0.3233, 0.0727, 0.8118], ["Hf", 0.2356, 0.7275, 0.5745], ["Ca", 0.2633, 0.5112, 0.4932], ["Ca", 0.0068, 0.9898, 0.5503], ["Hf", 0.0279, 0.0519, 0.7282], ["O", 0.9347, 0.1549, 0.7754], ["Ca", 0.486, 0.4953, 0.9392], ["Hf", 0.2621, 0.3983, 0.8518], ["O", 0.9934, 0.0261, 0.6231], ["O", 0.8697, 0.4422, 0.5551], ["O", 0.8897, 0.3622, 0.9845], ["O", 0.8966, 0.3588, 0.8427], ["O", 0.8404, 0.1964, 0.8976], ["O", 0.6901, 0.8138, 0.8837], ["O", 0.5611, 0.6867, 0.9637], ["Ca", 0.485, 0.7429, 0.7381], ["Ca", 0.949, 0.3272, 0.5056], ["O", 0.6154, 0.6147, 0.4447], ["Hf", 0.5396, 0.0916, 0.7146], ["Hf", 0.492, 0.155, 0.8286], ["O", 0.218, 0.701, 0.4649], ["O", 0.5548, 0.8667, 0.5621], ["O", 0.7144, 0.0727, 0.7053]]}, "definitions": "The barrier for holes is the channel's valence edge less the insulator's, and that for electrons is the insulator's conduction edge less the channel's. By our own rule, the glass's valence edge passes over one filled level for every 20 anions, which in oxides usually puts it 0.2 to 0.7 eV under the highest, and with nitrogen can put it further. Its conduction edge passes over up to as many empty levels that are spread over fewer than ten atoms.", "run_times": ["r²SCAN and HSE06 on the channel's crystal in our DFT code (8 atoms): 26 s on 16 vCPUs (Intel Xeon).", "melt, quench and vibrations of the glass with PET-MAD, 6 runs (105 atoms): 2,150 to 2,675 s each on 4 vCPUs (AMD EPYC).", "r²SCAN relaxation of the glass in our DFT code, 6 runs (105 atoms): 153 to 1,442 s each on 16 vCPUs (AMD EPYC, Intel Xeon).", "levels of the glass in our DFT code, once with HSE06 and twice with dielectric-dependent PBE0, 6 runs (105 atoms): 426 to 1,017 s each on 16 vCPUs (AMD EPYC, Intel Xeon).", "melt and quench of the insulator on the channel with PET-MAD, 10 runs (219 atoms): 526 to 1,757 s each on 16 vCPUs (AMD EPYC, Intel Xeon).", "r²SCAN relaxation of the stack in our DFT code, 10 runs (219 atoms): 156 to 546 s each on 16 vCPUs (AMD EPYC, Intel Xeon)."]}